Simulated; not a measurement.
{"formula": "EuAuSb", "space_group": "P6_3/mmc", "property": "relaxed structure and ground state", "method": {"name": "r²SCAN", "program": "dft", "spin_orbit_shift_from": {"band gap": "r²SCAN+SOC", "formation energy": "r²SCAN+SOC"}, "in_general": "The crystal is relaxed with density functional theory in a plane-wave PAW code, using r²SCAN, a meta-GGA functional, with spin. DFT starts from a learned potential's guess (PET-MAD or PET-OMat) where that lies near the starting structure, and from the starting structure too where the guess goes far. A few collinear magnetic orders are tried wherever a moment survives, and the relaxation keeps the starting symmetry unless such an order lowers it. All this is at 0 K, for perfectly ordered crystals, without zero-point energy, spin–orbit coupling, a Hubbard U or long-range dispersion forces.", "caveats": ["r²SCAN can make the volume of a compound of divalent Eu 5% too small. It also binds trivalent Eu too weakly, by about 0.6 eV for each Eu atom beyond its usual error, in our test against measurement."]}, "notes": ["r²SCAN can make the volume of a compound of divalent Eu 5% too small. It also binds trivalent Eu too weakly, by about 0.6 eV for each Eu atom beyond its usual error, in our test against measurement."], "caution": "Some of these results are doubtful; see the notes after them.", "values": {"volume_Å3_per_atom": 26.92, "density_g_per_cm3": 9.68, "formation_energy_eV_per_atom": -0.995, "cohesive_energy_eV_per_atom": 3.71, "band_gap_eV": 0.0, "formation_energy_with_spin_orbit_eV_per_atom": -1.0, "band_gap_with_spin_orbit_eV": 0.0, "magnetic_order": "ferromagnetic", "net_spin_moment_μB_per_formula_unit": 6.99, "largest_atomic_spin_moment_μB": 6.9}, "structure": {"cell": {"a": 4.698, "c": 8.45}, "sites": [["Eu", "2a", 0, 0, 0], ["Au", "2c", "1/3", "2/3", 0.25], ["Sb", "2d", "1/3", "2/3", 0.75]], "relaxed_in": "r²SCAN", "starting_structure": "a measured one from the Crystallography Open Database", "before_relaxation": {"space_group": "P6_3/mmc", "cell": {"a": 4.669, "c": 8.486}, "sites": [["Eu", "2a", 0, 0, 0], ["Au", "2c", "1/3", "2/3", 0.25], ["Sb", "2d", "1/3", "2/3", 0.75]]}}, "measured": ["Measured at an unlisted temperature: a = 4.669 Å and c = 8.486 Å (Zeitschrift für Naturforschung B 36, 1193, 1981; COD 7209387). The relaxed volume is 0.8% larger."], "notes_on_the_results": {"notes": ["Relaxed EuAuSb: space group P6_3/mmc, 6 atoms in the primitive cell, 26.92 Å³ per atom, 9.68 g/cm³", "Neighbours: Eu has 6 Au at 3.44 Å and 6 Sb at 3.44 Å. Au has 3 Sb at 2.71 Å and 6 Eu at 3.44 Å. Sb has 3 Au at 2.71 Å and 6 Eu at 3.44 Å.", "Formation energy: −0.995 eV per atom, from distorted bcc Eu (space group Cmme, antiferromagnetic in r²SCAN), fcc Au (space group Fm-3m) and rhombohedral Sb (space group R-3m).", "Magnetism: ferromagnetic, with a net moment of 6.99 μB per formula unit (μ₀M = 1.009 T). The moments within atomic spheres, whose radii are about 0.4 of each atom's shortest bond and so grow with it, are Eu 6.90, Sb −0.04 μB.", "This is the lowest state found from six collinear starts. On the structure relaxed from parallel spins, rougher runs with fewer k-points give the states these energies in meV per Eu, by the share of Eu–Eu pairs that are opposed: parallel, 0; half at 4.23 Å and none at 4.70 Å, +4.5; none at 4.23 Å and 2/3 at 4.70 Å, +6.4; all at 4.23 Å and none at 4.70 Å, +7.5. With the full k-points, and relaxed only where that promised a gain, the best other state of short period lies 7.1 meV per Eu higher. An order that turns over less often, as with two layers up and two down, or unevenly, as with one spin in four, lies closer to parallel spins, at +4.6 meV per Eu with the full k-points, but isn't counted as the best other state. The list leaves out further states, from +7.5 up.", "Band gap (r²SCAN): none, as the valence and conduction bands overlap, by at least 0.64 eV. The density of states at the Fermi level, averaged over about 0.1 eV, is 0.13 per eV per atom. Its spin polarisation is 79%, in favour of the majority spin. But r²SCAN puts europium's filled 4f states too high, which often closes a gap, and makes what is said of the two spins unreliable. The electrons here nearly fill whole bands, so the real crystal may well be a semiconductor.", "Band gap in r²SCAN, with spin–orbit coupling: none, as the valence and conduction bands, of both spins together, overlap by at least 0.32 eV. Without it there is none, as they overlap by at least 0.43 eV. The two overlaps come from different k-points, so a change in them needn't all be the coupling's. The coupling raises the density of states at the Fermi level by 0.05 per eV per atom, to 0.18.", "Spin moments in μB with the coupling (and without it, on the same k-mesh), started from the ground state's own along c: Eu 6.86 (6.90), net 6.95 (7.00) per formula unit. Orbital moments aren't counted.", "In r²SCAN the coupling lowers the formation energy by 0.005 eV per atom, to −1.000."], "on_the_method": {"caveats": ["The density of states at the Fermi level, averaged over about 0.1 eV, is 0.13 per eV per atom. Its spin polarisation is 79%, in favour of the majority spin. But r²SCAN puts europium's filled 4f states too high, which often closes a gap, and makes what is said of the two spins unreliable."]}}, "run_times": {"this_calculation": ["r²SCAN single point, 8 runs (spin-polarised): from 8 s (6 atoms, 75 k-points) to 38 s (12 atoms, 192 k-points, light settings) on 4 vCPUs (AMD EPYC), summing to 2.5 min.", "r²SCAN single point, 5 runs (12 atoms, spin-polarised): from 11 s (160 k-points, light settings) to 20 s (256 k-points, light settings) on 16 vCPUs (AMD EPYC), summing to 77 s.", "r²SCAN relaxation (6 atoms, 320 k-points, spin-polarised, 5 steps): 7 s on 16 vCPUs (AMD EPYC).", "r²SCAN single point with band energies, 2 runs (6 atoms, 648 k-points, spin-polarised): 11 s (bands at 128 k-points) and 50 s (bands at 374 k-points) on 16 vCPUs.", "r²SCAN single point with band energies, 2 runs (6 atoms, 648 k-points, spin-polarised): 13 s (bands at 21 k-points) and 30 s (bands at 30 k-points) on 4 vCPUs (AMD EPYC).", "r²SCAN single point with density of states (6 atoms, 144 k-points, 1,152-point k-mesh for the density of states, spin-polarised): 22 s on 4 vCPUs (AMD EPYC).", "r²SCAN+SOC single point with density of states (6 atoms, 144 k-points, 1,152-point k-mesh for the density of states): 1.9 min on 16 vCPUs (Intel Xeon).", "r²SCAN+SOC single point with band energies (6 atoms, 144 k-points, bands at 16 k-points): 2.5 min on 4 vCPUs (AMD EPYC).", "Together these used 93 vCPU-minutes."]}}